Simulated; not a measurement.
{"formula": "HgP2", "space_group": "P2_1/c", "property": "refractive index and optical absorption", "method": {"name": "r²SCAN by independent particles, moved to HSE06's gap, without excitons, local fields, phonons or spin–orbit coupling", "program": "dft", "known_error": "In our tests on 54 crystals with direct gaps over 1.2 eV, it missed the refractive index measured below the gap by 3% on average, while Abbe numbers were about a quarter too high, and absorption near the edge was often only half the measured."}, "caution": "Some of these results are doubtful; see the notes after them.", "structure": {"cell": {"a": 9.467, "b": 7.582, "c": 7.933, "beta": 102.1}, "sites": [["Hg", "4e", 0.0761, 0.2426, 0.3915], ["Hg", "4e", 0.4051, 0.5954, 0.2295], ["P", "4e", 0.0945, 0.7451, 0.9001], ["P", "4e", 0.2356, 0.5227, 0.4477], ["P", "4e", 0.2437, 0.5221, 0.9217], ["P", "4e", 0.3617, 0.5694, 0.7127]], "relaxed_in": "r²SCAN", "starting_structure": "a guess, made by putting other elements into another crystal's structure, and relaxing or resizing it with learned potentials"}, "values": {"refractive_index_at_long_wavelengths": 3.44, "electronic_permittivity": 11.9, "refractive_index_at_589_nm": 3.73, "refractive_index_at_589_nm_by_polarisation": {"along c": 3.31, "along b": 3.81, "perpendicular to the bc plane": 4.04}, "birefringence_at_long_wavelengths": 0.461, "birefringence_at_589_nm": 0.727, "abbe_number": null, "onset_of_direct_absorption_at_1_per_μm_eV": 0.88, "onset_above_band_gap_eV": 0.17, "onset_of_direct_absorption_at_10_per_μm_eV": 1.51, "direct_absorption_at_589_nm_per_μm": 10, "efficiency_of_an_ideal_solar_cell_0.5_μm_thick_by_direct_absorption_percent": 19.8}, "ground_state": {"method": "r²SCAN", "program": "dft", "energy_above_hull_meV_per_atom": 16, "magnetic_order": "none"}, "notes_on_the_results": {"notes": ["Every transition is moved up by 0.42 eV, which makes the least direct gap 0.84 eV, as in HSE06. The band gap in HSE06 is 0.70 eV, and without phonons nothing is absorbed between the two.", "The transition across r²SCAN's least direct gap, at Γ, is allowed: its Kane energy 2|p|²/m is 1.47 eV, as a mean over polarisations.", "Some polarisation reaches 1 per μm at 0.84 eV, and at 1.48 eV all of them do, a spread of 0.64 eV. The first polarisation lies along c and the last along b, 90° apart.", "Up to 8 eV, the mean ε₂, smoothed by 0.1 eV, has peaks of 4.1 at 1.5 eV and 18 at 3.6 eV.", "Light of 589 nm lies above the direct gap, so the index there is the real part of a complex one, which we haven't tested and which can change fast with the wavelength. The mean index rises by 0.4002 from 656 to 486 nm, for an Abbe number of 6.8, which doesn't count, since the crystal absorbs at or near those wavelengths.", "Sunlight (AM1.5G) offers 60.5 mA/cm² above the band gap of 0.70 eV, of which a film 500 nm thick on a mirror, with no reflection at its front, absorbs 50.8 by direct transitions. With only the radiative loss of a perfect absorber with that gap, a film's efficiency would be 19.8%. That is as uncertain as the absorption near the edge.", "The shift exceeds the gap that it corrects, so the strength of the absorption near the edge is uncertain. If p, d or f levels of Hg form a band edge, spin–orbit coupling mixes them, which can shrink the spread between polarisations.", "The onsets share the error of HSE06's gap. In our tests on 27 semiconductors to which it gave under 1 eV, HSE06 missed the measured gap by 0.2 eV on average.", "The remaining notes are on the crystal's structure and ground state.", "The crystal lies 16 meV per atom above another structure of this formula, one built by analogy with a form of CdP₂, in space group Pna2_1.", "In r²SCAN, a gap as narrow as this crystal's is often half the real one, or less."]}, "run_times": {"this_property": ["HSE06 single point with band energies, 2 runs (24 atoms, 30 k-points): 33 s (bands at 5 k-points) and 45 s (bands at 3 k-points) on 32 vCPUs.", "r²SCAN single point with independent-particle optics (24 atoms, 60 k-points, 30-point k-mesh for the optics, 223 bands, k·p interpolation between the k-points): 59 s on 16 vCPUs (AMD EPYC).", "r²SCAN single point with independent-particle optics (24 atoms, 60 k-points, 1 k-point for the optics, 30 empty bands): 21 s on 16 vCPUs (AMD EPYC).", "Together these used 63 vCPU-minutes."]}}